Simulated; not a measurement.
{"property": "capture of carriers at a defect's level", "host": "wurtzite AlN", "formula": "AlN", "space_group": "P6_3mc", "defect": "Mg on a site of Al next to a vacancy of N", "symbol": "Mg_Al–v_N", "level": "(+1/0)", "series": ["Capture at the levels of Mg_Al–v_N in wurtzite AlN", "Capture at the (+1/0) level of Mg_Al in wurtzite AlN, alone and with a neighbouring defect", "Capture at the (+1/0) level of v_N in wurtzite AlN, alone and with a neighbouring defect"], "method": "Every value is calculated by DFT, and not measured, in our plane-wave PAW DFT code. Each is under its method's name: the screened hybrid HSE06; DD-r²SCAN, which is r²SCAN with a share of 1/ε∞ = 0.236 of unscreened exact exchange; the middle-range hybrid HISS; or plain r²SCAN, whose gap is too narrow. The cell has 160 sites, on r²SCAN's lattice, with one mean-value k-point and smooth cutoffs centred on 480 eV (HSE06 and HISS) and 510 eV (DD-r²SCAN and r²SCAN). Each charge's start came from a search of many sites, shapes and spins in r²SCAN and HSE06, on an earlier build. HSE06 relaxed those starts. To find two states that a downhill path joins, one charge's structure is then given the other charge and relaxed. Each method relaxed both states at those spins, and followed each along the line through the minima, with closed shells kept unpolarised. Lower electronic states were searched for at both minima's structures, and not at the other points. The points take a looser SCF tolerance than the default, which moved a test's energy by under 0.2 meV. Where the carrier leaves its orbital on the defect, the difference of the two curves is extended as a straight line. Levels have Kumagai and Oba's correction (Phys. Rev. B 89, 195205), and count from that method's own band edges. The ions beyond the cell are added, as a second vibration that a point charge displaces, to the relaxation energies, Huang–Rhys factors, light, barriers and cross-sections. Cross-sections follow Alkauskas, Yan and Van de Walle (Phys. Rev. B 90, 075202), on each method's anharmonic curves. All take HSE06's electron–phonon coupling with the bands within 26 meV of the edge, uncorrected for the cell's charge, and a point charge's Sommerfeld factor at HSE06's harmonic mean mass. That analysis is by our own code. There is no spin–orbit coupling, dispersion term, vibrational entropy or narrowing of the gap by vibrations.", "lab_check": {"result": "This kind missed most of the marks that were set before it was compared with measurements. Only its levels passed. The figures are HSE06's, mostly for Si, Ge and GaN, and no gate oxide or silicon nitride was checked.", "levels": "Passed in HSE06 and DD-r²SCAN, and missed in the other two. 55 of 57 were found, and missed by 0.13 eV on average (10% of the gap), and by up to 0.67. DD-r²SCAN's missed by 0.13, HISS's by 0.18 and r²SCAN's by 0.28. Differences within a host missed by 0.14 eV, which is 90% of their mean size, though those over 0.2 eV had the right sign in 93% of pairs. The only three in oxides (Ga₂O₃ and ZnO) were all about 0.4 eV too shallow (34 to 71% of their depth). HSE06's gaps of GaN and AlN are 8% too narrow, and the other hybrids' 5 to 16% too wide. Oxides' gaps may be further off.", "relaxation_energies": "Missed. 20 were too large by 0.17 eV on average (53% of the measured mean), as an offset and not a factor, and the other hybrids' were larger still. In GaN about 0.07 eV of that comes from how the measured ones are defined. Changes within a host were good to 28%, and those over 0.1 eV had the right sign in 96% of pairs. Ten phonon energies were 37% too low, largely as they leave out the ions beyond the cell.", "light": "Missed. All 16 energies were too low, by 0.45 eV on average (17%; DD-r²SCAN's missed by 12% and HISS's by 11%) and by up to 1.3 in ZnO, though changes over 0.2 eV within a host all had the right sign. Ten widths in GaN were within 11% on average, but their order was unreliable.", "cross_sections": "Missed badly. 30 of 44 got a value. The 16 that release under three times their relaxation energy were off by a median factor of 10, and by up to 10⁵. The other 14 were off by a median factor of about 6,000, and by up to 10¹⁰ or more, nearly all too low, as were all 7 at attractive centres.", "barriers": "Missed. The cross-sections' own had a value for only 11, which missed by 0.02 eV on average, or as much as their size. Of the 16 classical barriers on the curves, 8 were under 0.1 eV, and the rest were 0.12 to 2.3 eV. So a high barrier or a small cross-section here doesn't show that the real capture is slow."}, "known_error": "A random sample, of 69 levels of 25 defects, was repeated in HSE06 in a cell about twice as large, at one k-point. In gaps over 2 eV the levels moved by 0.3% of the gap on average, the relaxation energies by 1.5% of their mean and the barriers by 5% of theirs. In narrower gaps those were 1.3%, 7% and 27%, the last mostly in a few cases. Cross-sections typically moved under twofold, but at worst by over 10⁵ (in Ge). By the later, fuller set of those repeats, about one in nine distances between the minima, and one in seven Huang–Rhys factors, moved by 10% or more. Searching 26 crossings in all coordinates changed their barriers by about 20% of their mean, and lowered 5 by over 0.1 eV. In a small cell, VASP's HSE06 repeated 172 sums of the two relaxation energies to 0.3% of their mean in the wider gaps, and to 0.5% in the narrower. In one more it ended in another electronic state, and was 55% higher. A barrier that rests on an extended curve is rough. Searching 61 defects again, with three times the random moves, found a lower state at 7 of their 183 stable charges (4%).", "definitions": "Q is the mass-weighted distance along the straight line from the higher charge's minimum (x = 0) to the lower's (x = 1). A charge's relaxation energy is its energy at the other's structure above its own minimum. Its phonon energy is from the cell's curvature along Q about that minimum, and its Huang–Rhys factor counts the phonons in its relaxation. A barrier on the curves is the least classical energy at which the two states meet, with the carrier at its band's edge. Tunnelling or a crossing off the line can make a real activation energy far lower, and a repulsive centre's field adds to it. Marcus's is (released − λ)²/4λ, for the mean relaxation energy λ, where the two are within twofold. A capture is inverted if it releases more than the final charge's relaxation energy. Light's energies are vertical ones, between the level and that band's edge. They're given where they lie in the gap and both charges keep the carrier on the defect, and don't show that it glows. A width is at half height, for a Gaussian. It takes one vibration along the line for all those in the cell, and so is narrower than they would give wherever soft and stiff ones both take part. A cross-section is for direct capture by many phonons alone, into one final structure, and is the coefficient over √(3kT/m), with the density-of-states mass. It leaves out capture through excited or hydrogen-like states, other vibrations, Auger capture and light, so a real one can be far larger. The carrier is taken to be in its band, though many oxides trap holes by themselves. A host's atom between the sites, with an empty site beside it, has sometimes just swung aside by about 1 Å, with its bonds whole. A small v is a vacancy.", "band_gap_eV": {"HSE06": 5.59, "DD-r²SCAN": 6.65, "HISS": 6.62, "r²SCAN": 4.91}, "level_above_valence_band_eV": {"HSE06": 1.47, "DD-r²SCAN": 2.04, "HISS": 1.99, "r²SCAN": 0.96}, "distance_between_the_minima_u½Å": {"HSE06": 2.56, "DD-r²SCAN": 2.64, "HISS": 2.67, "r²SCAN": 2.41}, "longest_move_of_an_atom_Å": {"HSE06": 0.39, "DD-r²SCAN": 0.41, "HISS": 0.41, "r²SCAN": 0.36}, "part_of_each_relaxation_energy_from_ions_beyond_the_cell_eV": 0.2, "states": [{"charge": 1, "net_spin_μB": 1, "structure_in_HSE06": "One Mg lies on a 4-fold site of Al, with 3 N at 1.98 to 2.01 Å. A 4-fold site of N is empty, 1.96 Å from the Mg.", "relaxation_energy_eV": {"HSE06": 1.05, "DD-r²SCAN": 1.12, "HISS": 1.18, "r²SCAN": 0.98}, "phonon_energy_meV": {"HSE06": 31, "DD-r²SCAN": 31, "HISS": 31, "r²SCAN": 32}, "Huang_Rhys_factor": {"HSE06": 29.0, "DD-r²SCAN": 32.0, "HISS": 33.0, "r²SCAN": 26.0}}, {"charge": 0, "net_spin_μB": 0, "structure_in_HSE06": "A 4-fold site of N is empty, 1.89 Å from the Mg.", "relaxation_energy_eV": {"HSE06": 1.22, "DD-r²SCAN": 1.26, "HISS": 1.31, "r²SCAN": 1.15}, "phonon_energy_meV": {"HSE06": 40, "DD-r²SCAN": 40, "HISS": 41, "r²SCAN": 41}, "Huang_Rhys_factor": {"HSE06": 27.0, "DD-r²SCAN": 28.0, "HISS": 29.0, "r²SCAN": 25.0}}], "electron_capture": {"reaction": "Mg_Al–v_N(+1) + e⁻ → Mg_Al–v_N(0)", "centre": "attractive", "energy_released_eV": {"HSE06": 4.12, "DD-r²SCAN": 4.61, "HISS": 4.63, "r²SCAN": 3.94}, "barrier_on_the_curves_eV": {"DD-r²SCAN": "over 2.5", "HISS": "over 2.5"}, "Marcus's_barrier_eV": {"HSE06": 1.96, "DD-r²SCAN": 2.46, "HISS": 2.29, "r²SCAN": 1.95}, "emitted_light_eV": {"HSE06": 2.9, "DD-r²SCAN": 3.35, "HISS": 3.32, "r²SCAN": 2.79}, "its_width_at_0_K_eV": {"HSE06": 0.56, "DD-r²SCAN": 0.56, "HISS": 0.57, "r²SCAN": 0.56}, "absorbed_light_that_frees_the_carrier_eV": {"HSE06": 5.17, "DD-r²SCAN": 5.73, "HISS": 5.81}, "doubts_on_the_cross_section": "In HSE06 the capture releases over three times its relaxation energy, where one vibration gives far too little, and other routes usually take over. An attractive centre often captures much faster through its hydrogen-like states.", "direct_multiphonon_cross_section_at_300_K_cm²": {"HSE06": "under 1e-24", "DD-r²SCAN": "under 1e-24", "HISS": "under 1e-24", "r²SCAN": "under 1e-24"}, "in_HSE06": {"coupling_eV_per_u½Å": 0.097, "coupling_taken_at": "Mg_Al–v_N(0)", "Sommerfeld_factor_at_300_K": 11.0}}, "hole_capture": {"reaction": "Mg_Al–v_N(0) + h⁺ → Mg_Al–v_N(+1)", "centre": "neutral", "energy_released_eV": {"HSE06": 1.47, "DD-r²SCAN": 2.04, "HISS": 1.99, "r²SCAN": 0.96}, "barrier_on_the_curves_eV": {"HSE06": 0.06, "r²SCAN": 0.0}, "Marcus's_barrier_eV": {"HSE06": 0.03, "DD-r²SCAN": 0.15, "HISS": 0.11, "r²SCAN": 0.0}, "emitted_light_eV": {"HSE06": 0.42, "DD-r²SCAN": 0.92, "HISS": 0.81}, "its_width_at_0_K_eV": {"DD-r²SCAN": 0.54, "HISS": 0.55}, "absorbed_light_that_frees_the_carrier_eV": {"HSE06": 2.69, "DD-r²SCAN": 3.3, "HISS": 3.3, "r²SCAN": 2.11}, "doubts_on_the_cross_section": "With the coupling at Mg_Al–v_N(0) instead, HSE06 gives 4.6e-18 cm².", "direct_multiphonon_cross_section_at_300_K_cm²": {"HSE06": 6e-17, "DD-r²SCAN": 1.4e-18, "HISS": 5e-18, "r²SCAN": 1.8e-16}, "its_range_among_the_hybrids_in_decades": 1.6, "in_HSE06": {"coupling_eV_per_u½Å": 0.0033, "coupling_taken_at": "Mg_Al–v_N(+1)", "Sommerfeld_factor_at_300_K": 1.0, "coefficient_at_300_K_cm³_per_s": 5.6e-10, "cross_section_cm²": {"150 K": 6.9e-17, "450 K": 5.9e-17}, "its_activation_energy_near_300_K_eV": 0.0}}, "agreement_between_methods": {"the_level_lies": {"in the gap's lower half": "HSE06, DD-r²SCAN, HISS and r²SCAN"}, "the_lower_barrier_on_the_curves_is": {"the hole's": "HSE06, DD-r²SCAN, HISS and r²SCAN"}, "the_electron's_capture_is": {"inverted": "HSE06, DD-r²SCAN, HISS and r²SCAN"}, "the_hole's_capture_is": {"inverted": "HSE06, DD-r²SCAN and HISS", "not inverted": "r²SCAN"}, "range_of_λ_among_the_hybrids_as_percent_of_its_mean": 9}, "atoms_in_HSE06": {"orbital_that_takes_the_carrier": "By Löwdin's projections at x = 0.5 and one k-point, which can make like atoms differ, it has 21% on Al2 (mostly p), 21% on Al1 (mostly p) and 14% on Al3 (mostly p), and 4% on the half of the atoms that is furthest from the defect.", "bonds_and_near_distances_that_change_most_Å_from_+1_to_0": ["Al1–Al3 3.596 → 3.125", "Al2–Al3 3.595 → 3.124", "Al3–Mg1 3.487 → 3.116", "Al4–N9 1.962 → 1.911", "N6–Al3 1.824 → 1.870", "Al1–N5 1.846 → 1.888", "Al2–N4 1.847 → 1.888", "N8–Al2 1.838 → 1.878", "N7–Al3 1.825 → 1.866"], "shortest_distances_between_a_vacancy's_neighbours_Å": ["Al–Mg 3.33 → 3.14 (3.11 in the perfect crystal)", "Al–Mg 3.34 → 3.14 (3.11 in the perfect crystal)", "Al–Al 3.42 → 3.13 (3.11 in the perfect crystal)", "Al–Mg 3.49 → 3.12 (3.07 in the perfect crystal)", "Al–Al 3.59 → 3.12 (3.07 in the perfect crystal)", "Al–Al 3.60 → 3.13 (3.07 in the perfect crystal)"], "columns": "atom | place at x = 0, in Å from the defect's middle | move to x = 1, in Å | moments at x = 0 and 1, in μB", "nearest_atoms": ["Mg1 | -0.81 0.47 0.30 | 0.06 -0.04 -0.03 | 0.12 0.00", "N1 | -0.73 2.35 -0.34 | 0.00 0.00 0.01 | 0.01 0.00", "N2 | -2.39 -0.54 -0.34 | 0.00 0.00 0.01 | 0.01 0.00", "N3 | -0.72 0.42 2.30 | -0.01 0.00 0.00 | 0.02 0.00", "Al1 | 2.52 0.52 0.36 | -0.13 -0.09 -0.07 | 0.19 0.00", "Al2 | 0.81 -2.45 0.35 | 0.01 0.16 -0.07 | 0.19 0.00", "Al3 | 0.81 -0.47 -2.65 | 0.02 -0.01 0.39 | 0.09 0.00", "N4 | 0.81 -2.26 2.19 | 0.00 0.01 -0.02 | 0.03 0.00", "N5 | 2.36 0.42 2.19 | -0.01 -0.01 -0.02 | 0.03 0.00", "N6 | -0.77 0.44 -2.78 | 0.03 -0.02 0.03 | 0.02 0.00", "N7 | 0.81 -2.29 -2.80 | 0.01 0.02 0.02 | 0.02 0.00", "N8 | -0.75 -3.15 -0.30 | 0.01 0.01 0.00 | 0.02 0.00", "N9 | 0.81 -0.47 -5.19 | 0.00 0.00 -0.07 | 0.00 0.00", "Al4 | 0.81 -0.47 -7.15 | 0.00 0.00 -0.02 | 0.00 0.00"]}, "curves_in_HSE06": {"columns": "x | Q in u½Å | the cell's energy in eV above its own minimum, of Mg_Al–v_N(+1) | of Mg_Al–v_N(0). Brackets mark a point that the curve leaves out, as one charge's electrons are changing their state there or before it, and a dash one that wasn't obtained.", "points": ["-1.71 | -4.39 | 2.708 | 6.218", "-1.34 | -3.44 | 1.468 | 4.558", "-0.42 | -1.09 | 0.131 | 1.884", "0.00 | 0.00 | 0.000 | 1.017", "0.25 | 0.64 | 0.048 | 0.605", "0.50 | 1.28 | 0.198 | 0.285", "0.75 | 1.92 | 0.463 | 0.075", "1.00 | 2.56 | 0.853 | 0.000", "1.35 | 3.45 | 1.607 | 0.164", "1.65 | 4.24 | (2.281) | 0.623", "1.96 | 5.02 | – | 1.423", "2.26 | 5.80 | – | 2.627"]}, "host_crystal": {"primitive_cell_Å": ["3.1071 0.0000 0.0000", "-1.5536 2.6908 0.0000", "0.0000 0.0000 4.9789"], "supercell_matrix": [[-4, 0, 0], [1, -2, 2], [2, 5, 0]], "nearest_image_Å": 12.4, "means_over_directions_in_r²SCAN": {"optical_permittivity": 4.24, "static_permittivity": 8.23, "mean_longitudinal_optical_phonon_meV": 113}, "masses_of_one_band_and_valley_in_HSE06": {"electron": {"density_of_states": 0.3, "harmonic_mean": 0.3}, "hole": {"density_of_states": 1.6, "harmonic_mean": 0.64}}}, "run_times": ["HSE06 relaxation and search for lower electronic states in our DFT code, 3 runs (159 atoms): 17 to 31 s each on one H100.", "HSE06 in our DFT code: both charges' relaxations, the points of both curves, and the searches for lower electronic states (159 atoms): 113 s on one H100.", "HSE06 relaxation of the perfect supercell, and band edges in the primitive cell, in our DFT code (160 atoms): 16 s on one H200.", "HSE06 electron–phonon couplings with the band edges in our DFT code (159 atoms): 83 s on one H100.", "DD-r²SCAN in our DFT code: both charges' relaxations, the points of both curves, and the searches for lower electronic states (159 atoms): 159 s on one H100.", "DD-r²SCAN relaxation of the perfect supercell, and band edges in the primitive cell, in our DFT code (160 atoms): 17 s on one H200.", "HISS in our DFT code: both charges' relaxations, the points of both curves, and the searches for lower electronic states (159 atoms): 144 s on one H100.", "HISS relaxation of the perfect supercell, and band edges in the primitive cell, in our DFT code (160 atoms): 34 s on one H200.", "r²SCAN in our DFT code: both charges' relaxations, the points of both curves, and the searches for lower electronic states (159 atoms): 513 s on 32 vCPUs (AMD EPYC 9755).", "r²SCAN relaxation of the perfect supercell, and band edges in the primitive cell, in our DFT code (160 atoms): 12 s on one H200."]}